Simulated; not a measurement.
{"formula": "Rb3Sb2Br9", "space_group": "P-3m1", "property": "the band gap in the modified Becke–Johnson potential, a semilocal stand-in for a hybrid", "method": {"name": "the mBJ potential, starting from the crystal as relaxed in r²SCAN+rVV10", "program": "VASP 6.6.1", "run_in": "mBJ", "in_general": "Tran and Blaha's potential (2009) is made for gaps. It is self-consistent on the ground state's structure and magnetic order, without spin–orbit coupling. In our tests against measured gaps, it erred by 0.2 eV without bias for 29 common s–p semiconductors, where r²SCAN was 0.55 too low. mBJ averaged 0.7 too low for wide-gap insulators, 0.4 for empty d shells and 1.3 for copper(I). Open d shells can be far off. VASP gives the potential and its levels, and our own scripts find the band edges.", "caveats": ["The authors of mBJ fitted its two parameters to the measured band gaps of 23 solids, and this crystal may have been among them."]}, "structure": {"cell": {"a": 7.736, "c": 9.597}, "sites": [["Rb", "1a", 0, 0, 0], ["Rb", "2d", "1/3", "2/3", 0.3329], ["Sb", "2d", "1/3", "2/3", 0.8072], ["Br", "3e", 0.5, 0, 0], ["Br", "6i", 0.1658, 0.8342, 0.6582]], "relaxed_in": "r²SCAN+rVV10", "starting_structure": "a calculated one from the Materials Project"}, "values": {"band_gap_in_mBJ_in_eV": 2.28, "excess_of_the_least_direct_gap_over_the_band_gap_in_mBJ_in_eV": 0}, "notes_on_the_results": {"notes": ["Band gap in mBJ, by VASP, on the structure that r²SCAN+rVV10 gave: 2.28 eV, direct, at Γ.", "The potential's strength c, which follows from the cell's mean of |∇ρ|/ρ, is 1.34. Becke and Johnson's own potential has c = 1.", "Band gap in r²SCAN+rVV10 itself, by our DFT code in the ground state: 1.97 eV, direct, at Γ."]}, "run_times": {"this_calculation": ["VASP, mBJ ground state and band-edge search (14 atoms, 18 k-points): 30 min on 16 vCPUs (AMD EPYC)."]}}